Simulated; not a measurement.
{"formula": "Ba6SnNb4O18", "space_group": "R-3m", "property": "electric field gradients and quadrupole couplings", "method": {"name": "r²SCAN", "program": "dft", "known_error": "In our tests on 74 crystals, 83 quadrupole couplings of various elements lay typically 10% from the measured ones, and within 25% four times in five, though small ones can be far off."}, "notes": ["The gradients are for atoms at rest. Vzz is the tensor's principal value of largest size. A coupling is the size of eQVzz/h, for the isotope's tabulated quadrupole moment Q (Stone, IAEA, INDC(NDS)-0833, 2021). A site's number counts its element's sites in the structure's order.", "Spin–orbit coupling is left out, which can move the gradients at and beside Sn. In our tests it moved some heavy elements' by next to nothing, and Bi's in Bi₂Se₃ by over half.", "The remaining notes are on the crystal's structure and ground state.", "In a wide-gap oxide of Ti, V, Nb, Ta, Mo or W, the gap in r²SCAN is typically 0 to 15% below the measured edge of absorption, by our tests."], "values": {"sites": {"Ba1": {"Vzz_1e21_V_per_m2": -3.41, "asymmetry": 0.0, "isotope": "137Ba", "quadrupole_coupling_size_MHz": 19.5, "highest_NQR_line_MHz": 9.73}, "Ba2": {"Vzz_1e21_V_per_m2": 0.55, "asymmetry": 0.0, "isotope": "137Ba", "quadrupole_coupling_size_MHz": 3.13, "highest_NQR_line_MHz": 1.57}, "Ba3": {"Vzz_1e21_V_per_m2": -1.92, "asymmetry": 0.0, "isotope": "137Ba", "quadrupole_coupling_size_MHz": 11.0, "highest_NQR_line_MHz": 5.48}, "Sn": {"Vzz_1e21_V_per_m2": 0.84, "asymmetry": 0.0}, "Nb1": {"Vzz_1e21_V_per_m2": 2.14, "asymmetry": 0.0, "Vzz_axis": "along c", "isotope": "93Nb", "quadrupole_coupling_size_MHz": 16.5, "highest_NQR_line_MHz": 2.76}, "Nb2": {"Vzz_1e21_V_per_m2": 6.93, "asymmetry": 0.0, "Vzz_axis": "along c", "isotope": "93Nb", "quadrupole_coupling_size_MHz": 53.6, "highest_NQR_line_MHz": 8.94}, "O1": {"Vzz_1e21_V_per_m2": 6.41, "asymmetry": 0.01, "isotope": "17O", "quadrupole_coupling_size_MHz": 3.97, "highest_NQR_line_MHz": 1.19}, "O2": {"Vzz_1e21_V_per_m2": 1.59, "asymmetry": 0.13, "isotope": "17O", "quadrupole_coupling_size_MHz": 0.986, "highest_NQR_line_MHz": 0.295}, "O3": {"Vzz_1e21_V_per_m2": -1.9, "asymmetry": 0.1, "isotope": "17O", "quadrupole_coupling_size_MHz": 1.18, "highest_NQR_line_MHz": 0.352}}}, "structure": {"cell": {"a": 5.816, "c": 42.607}, "sites": [["Ba", "6c", 0, 0, 0.086], ["Ba", "6c", 0, 0, 0.1864], ["Ba", "6c", 0, 0, 0.3614], ["Sn", "3a", 0, 0, 0], ["Nb", "6c", 0, 0, 0.2762], ["Nb", "6c", 0, 0, 0.4492], ["O", "18h", 0.1635, 0.8365, 0.6944], ["O", "18h", 0.1636, 0.8364, 0.2521], ["O", "18h", 0.1634, 0.8366, 0.5313]], "relaxed_in": "r²SCAN", "starting_structure": "a calculated one from the Materials Cloud three-dimensional crystals database, as copied in the data set Massive Atomic Diversity"}, "ground_state": {"method": "r²SCAN", "program": "dft", "energy_above_hull_meV_per_atom": 0, "magnetic_order": "none"}, "notes_on_the_results": {"notes": ["By Löwdin's projections, Nb1's d orbitals hold 3.08 electrons, and dxy + dx²−y² − (dxz + dyz)/2 − dz² is +0.02, with z along the axis of Vzz; Nb2's d orbitals hold 3.14 electrons, and dxy + dx²−y² − (dxz + dyz)/2 − dz² is +0.11, with z along the axis of Vzz. These counts move charge from anions to cations, so they compare only between sites with like neighbours, and to about 0.03 electron. A positive imbalance makes Vzz more positive, but uneven p orbitals, which aren't counted, often outweigh it."]}, "run_times": {"this_property": ["r²SCAN single point with electric field gradients (29 atoms, 100 k-points): 7 s on 16 vCPUs (AMD EPYC).", "r²SCAN single point (29 atoms, 100 k-points): 10 s on 16 vCPUs (AMD EPYC).", "Together these used 4.5 vCPU-minutes."]}}